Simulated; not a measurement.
{"formula": "Y3SnS6", "space_group": "Cmc2_1", "property": "orbital make-up of the electronic states", "method": {"name": "r²SCAN, with Löwdin's projections of the states", "program": "our DFT code", "known_error": "In our tests on 61 crystals, our DFT code and VASP agreed within 0.05 eV on a centre and 1 point on a share nine times in ten, but another choice of orbitals often changes a share by 10 to 60% of itself, and typically moves a centre by 0.1 eV, or by 0.3 for an early metal's d and 0.7 for a metal's p."}, "notes": ["Our DFT code projects the states on free atoms' orbitals, made orthogonal by Löwdin's method, and our own script averages over energy, so counts and shares are approximate.", "A shell's centre is the mean energy of the middle 80% of its filled states, over all its element's atoms, and its marks are the means around their 10% and 90% points. Its count includes its share of the bonds, so a formally empty shell has one too.", "Energies are from the Fermi level, and states are counted down to −17 eV. A shell may have gaps between its marks, so its centre is a mean and needn't be a level. Weight in a distant band can pull a mark far out, and the centre too.", "Densities of states are of both spins, and are converged to about 5%, except beside narrow peaks and in dips. Those at the Fermi level are averaged over about 0.1 eV, so beside a steep edge they take in its tail.", "The rest of the states lies in shells that aren't named, such as most elements' outer s, or in no orbital, as between the atoms. Most metals' empty p shells aren't projected on, so their neighbours' counts and shares take in part of that weight.", "The d shell of Y is wide enough to take in part of the neighbours' states, so its weight in the filled states and at the Fermi level can be too high.", "These states are calculated without spin–orbit coupling, which would split Sn 5p."], "caution": "The crystal's structure or ground state is in some doubt; see the notes after the results.", "structure": {"cell": {"a": 10.649, "b": 13.264, "c": 6.684}, "sites": [["Y", "4a", 0, 0.0961, 0], ["Y", "8b", 0.1877, 0.397, 0.0985], ["Sn", "4a", 0, 0.3283, 0.6093], ["S", "4a", 0, 0.2695, 0.2461], ["S", "4a", 0, 0.4903, 0.8656], ["S", "8b", 0.1648, 0.0304, 0.2951], ["S", "8b", 0.1649, 0.2363, 0.8073]], "relaxed_in": "r²SCAN", "starting_structure": "a calculated one from the Alexandria database"}, "values": {"filled_shells": {"Y 4d": {"electrons_per_atom": 1.7, "centre_eV": null, "lower_mark_eV": null, "upper_mark_eV": -2.0}, "Sn 5s": {"electrons_per_atom": 1.5, "centre_eV": -7.15, "lower_mark_eV": -13.3, "upper_mark_eV": -0.7}, "Sn 5p": {"electrons_per_atom": 1.9, "centre_eV": null, "lower_mark_eV": null, "upper_mark_eV": -2.1}, "S 3p": {"electrons_per_atom": 4.7, "centre_eV": -3.17, "lower_mark_eV": -5.0, "upper_mark_eV": -1.7}}, "states_at_the_fermi_level_per_eV_per_atom": 0.12, "mean_states_per_eV_per_atom_in_ranges_from_the_fermi_level": {"−1.5 to 0 eV": 0.12, "−0.3 to 0 eV": 0.1, "0 to 0.3 eV": 0.11, "0 to 1.5 eV": 0.1}, "shares_at_the_fermi_level_percent": {"S 3p": 47, "Sn 5s": 28, "Y 4d": 14, "Sn 5p": 5, "the rest": 5}, "states_at_the_fermi_level_per_eV_per_atom_of_its_element": {"Y 4d": 0.058, "Sn 5s": 0.34, "Sn 5p": 0.064, "S 3p": 0.095}}, "ground_state": {"method": "r²SCAN", "program": "our DFT code", "energy_above_hull_meV_per_atom": 68, "magnetic_order": "none"}, "notes_on_the_results": {"notes": ["Part of Y 4d lies far down, among the s bands, which pull its lower mark down to −12.8 eV, and can pull its centre too, which comes out at −4.42 eV, so neither is given as a value.", "Part of Sn 5p lies far down, among the s bands, which pull its lower mark down to −13.3 eV, and can pull its centre too, which comes out at −5.93 eV, so neither is given as a value.", "Within 1.5 eV of the Fermi level the density of states, per eV and atom and averaged over about 0.1 eV, is highest (0.63) at the lower end of that range. Unaveraged, it is under 0.002, as in a gap or a very light band, from about +0.78 to +1.08 eV.", "The remaining notes are on the crystal's structure and ground state.", "The ground state's bands, in r²SCAN, touch or overlap only slightly, and that functional can close a real gap."]}, "run_times": {"this_property": ["Our DFT code, r²SCAN single point with density of states (20 atoms, 150 k-points, 640-point k-mesh for the density of states): 97 s on 16 vCPUs (Intel Xeon)."]}}